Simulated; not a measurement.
{"material": "amorphous C₅₁Si₄₀N₉ at 2.881 g/cm³", "family": "covalent amorphous films", "design": {"base": "C", "second": "N", "second_percent": 9, "third": "Si", "third_percent": 40, "fourth": null, "fourth_percent": 0, "packing": 105}, "nominal_atomic_percent": {"C": 51.0, "N": 9.0, "Si": 40.0}, "method": "One cell of this glass, which learned potentials quenched from the melt and DFT then relaxed. One cell's values scatter about the glass's. Springs hindered gas molecules from forming while it was hot, and where there is Si they also hinder any O from bonding to C or H. The density is an input. So fast a quench leaves far more dangling bonds than a real film has, and the composition may really crystallise or unmix. VASP then calculated the cells in r²SCAN+rVV10 at one k-point, without spin. A cell counts as relaxed if no force is over 0.15 eV/Å. A learned potential proposes how the ions follow a strain or a field, and directions in which it slides are pinned. That can leave one cell's modulus a fifth too high. The moduli are Voigt's averages, an upper bound. Neighbours are counted within 0.4 Å of the sum of their covalent radii but not across four-membered rings, and their means are over the atoms other than hydrogen. The mean bond length averages each kind of bond's median, and leaves out bonds to hydrogen. The formation energy is from the elements' crystals and molecules, whose runs had their own cutoff and k-meshes, with no correction. The electrons' responses are plain r²SCAN's. The spectrum is of independent electrons on a finer mesh, with the empty bands raised by HSE06's shift. The index is at 633 nm, from ε∞ in a finite field, with that spectrum's dispersion. A defect's absorption can pull a cell's index below √ε∞.", "check_against_measurements": {"summary": "Against measurements on deposited films, at their measured densities, this method's mean error, and its root-mean-square error in a change, were: Young's modulus 15% high and 31% (9 cases, and 4 with no value); index 31% high and 76% (10 cases, and 7 with no value); dielectric constant κ 4% low and 23% (13 cases, and 1 with no value). Over amorphous materials of all sorts, they were 1% high and 2% for 50 bond lengths, and 1% high and 13% for 53 coordination numbers. The index did no better than predicting no change. No formation energy or thermal conductivity was compared.", "properties": {"Young's modulus": {"bar": "missed, with an error in a change of 31%, against a bar of 22% and 143% for predicting no change", "least_change_taken_as_resolved": "37%"}, "dielectric constant κ": {"bar": "missed, with an error in a change of 23%, against a bar of 15% and 40% for predicting no change", "least_change_taken_as_resolved": "27%"}, "mean bond length": {"bar": "missed, with an error in a change of 2.7% among films, against a bar of 2% and 22% for predicting no change", "least_change_taken_as_resolved": "4%"}, "mean coordination number": {"bar": "missed, with an error in a change of 13% (15% among films), against a bar of 10% and 69% for predicting no change", "least_change_taken_as_resolved": "17%"}}, "failed": {"refractive index": "an error in a change of 76%, against a bar of 3.5% and 18% for predicting no change"}}, "atoms_in_the_cell": {"C": 52, "N": 10, "Si": 41}, "density_g_per_cm3": 2.881, "youngs_modulus_gpa": 309.438, "mean_coordination": 3.786, "mean_bond_length_angstrom": 1.829, "formation_energy_ev_per_atom": 0.118, "pressure_gpa": -2.247, "bulk_modulus_gpa": 178.131, "shear_modulus_gpa": 127.817, "hse06_gap_between_levels_at_gamma_ev": 0.726, "failures": ["It gave no response to a field. Its ε∞ was very uneven or far too large, as a level in the gap can make it, and is left out."], "structure_from_the_learned_potential": {"cubic_cell_side_angstrom": 10.337, "positions_angstrom": {"C": [[0.511, 10.021, 8.613], [6.002, 0.399, 8.276], [1.066, 5.977, 4.216], [6.881, 2.659, 0.507], [0.142, 5.456, 7.552], [8.06, 7.946, 1.27], [4.152, 9.452, 5.778], [7.835, 8.82, 0.042], [1.927, 2.906, 1.987], [10.31, 4.895, 3.977], [4.89, 6.469, 5.129], [4.874, 6.593, 8.462], [2.699, 0.742, 3.723], [1.81, 6.108, 1.074], [5.115, 0.408, 9.504], [3.591, 8.602, 8.53], [5.108, 7.897, 0.863], [0.301, 5.796, 8.974], [0.715, 3.461, 1.244], [7.243, 2.639, 1.824], [3.57, 5.076, 3.127], [8.23, 4.301, 7.089], [1.863, 3.644, 9.041], [4.514, 2.305, 1.867], [2.488, 7.764, 7.882], [1.27, 1.463, 7.172], [8.37, 0.344, 6.641], [8.856, 7.555, 4.273], [3.038, 8.098, 3.169], [0.959, 9.176, 5.408], [7.297, 9.546, 6.023], [4.237, 2.155, 6.175], [8.894, 9.226, 9.633], [4.982, 8.129, 8.376], [5.411, 2.617, 6.703], [8.57, 6.566, 0.863], [6.244, 6.359, 5.83], [7.97, 5.733, 7.838], [2.648, 10.163, 0.798], [9.962, 6.586, 6.769], [10.266, 1.857, 4.497], [5.83, 3.744, 7.678], [2.857, 4.101, 8.033], [9.425, 1.99, 9.312], [9.903, 4.103, 7.077], [1.722, 0.234, 8.043], [8.929, 5.709, 1.83], [0.15, 9.054, 9.723], [8.658, 2.737, 2.132], [2.49, 7.159, 0.297], [8.632, 6.773, 7.003], [7.344, 3.307, 7.888]], "N": [[0.482, 8.891, 2.542], [1.919, 3.469, 5.211], [8.318, 10.208, 3.29], [5.812, 1.038, 4.136], [4.215, 4.75, 0.253], [10.27, 0.78, 1.596], [6.538, 6.125, 2.848], [6.002, 3.868, 4.229], [5.97, 8.685, 3.565], [3.707, 5.813, 5.828]], "Si": [[0.046, 3.646, 5.275], [10.308, 0.572, 5.876], [9.797, 4.227, 2.333], [3.399, 8.485, 1.327], [2.401, 9.183, 6.686], [4.499, 8.172, 4.402], [2.99, 1.289, 1.94], [9.089, 0.253, 8.434], [8.301, 5.906, 3.577], [1.225, 7.461, 9.267], [2.211, 6.428, 2.801], [9.081, 8.674, 2.813], [5.207, 2.008, 0.147], [3.549, 3.912, 1.72], [5.641, 9.417, 7.046], [0.797, 9.758, 1.052], [0.173, 7.386, 5.178], [6.136, 5.662, 7.548], [7.258, 4.696, 5.234], [9.883, 2.178, 0.735], [4.401, 3.688, 9.146], [6.863, 10.021, 4.219], [1.756, 9.356, 3.723], [6.963, 1.602, 7.219], [9.305, 1.248, 3.007], [2.644, 2.765, 6.68], [5.944, 9.026, 9.87], [7.668, 7.705, 5.73], [1.219, 4.731, 0.023], [8.053, 3.279, 9.574], [4.277, 6.446, 10.24], [4.235, 0.784, 4.916], [3.254, 10.247, 9.304], [6.371, 7.664, 2.173], [2.632, 5.029, 4.737], [8.795, 5.592, 9.575], [0.405, 2.767, 8.264], [1.652, 2.27, 3.813], [5.9, 2.456, 3.137], [3.289, 6.034, 7.502], [5.275, 5.364, 3.677]]}}, "structure_relaxed_by_dft": {"cubic_cell_side_angstrom": 10.337, "positions_angstrom": {"C": [[0.504, 10.036, 8.627], [6.079, 0.372, 8.299], [1.081, 5.99, 4.226], [6.875, 2.653, 0.515], [0.188, 5.468, 7.532], [8.06, 7.954, 1.276], [4.156, 9.455, 5.802], [7.83, 8.83, 0.063], [1.933, 2.896, 1.963], [10.267, 4.938, 3.97], [4.896, 6.464, 5.12], [4.855, 6.584, 8.439], [2.706, 0.741, 3.726], [1.827, 6.143, 1.076], [5.124, 0.413, 9.52], [3.586, 8.593, 8.54], [5.095, 7.903, 0.872], [0.289, 5.784, 8.982], [0.711, 3.453, 1.232], [7.241, 2.628, 1.833], [3.562, 5.082, 3.104], [8.247, 4.305, 7.119], [1.878, 3.65, 9.06], [4.522, 2.303, 1.874], [2.483, 7.769, 7.898], [1.277, 1.458, 7.158], [8.373, 0.338, 6.602], [8.869, 7.551, 4.284], [3.048, 8.126, 3.192], [0.965, 9.195, 5.429], [7.306, 9.546, 6.009], [4.238, 2.161, 6.175], [8.877, 9.224, 9.636], [4.98, 8.116, 8.377], [5.411, 2.629, 6.696], [8.583, 6.58, 0.854], [6.251, 6.369, 5.821], [7.98, 5.722, 7.853], [2.656, 10.148, 0.794], [9.989, 6.604, 6.781], [10.256, 1.859, 4.487], [5.827, 3.748, 7.693], [2.834, 4.091, 8.025], [9.434, 1.936, 9.285], [9.899, 4.095, 7.072], [1.712, 0.276, 8.097], [8.886, 5.691, 1.817], [0.119, 9.108, 9.741], [8.659, 2.721, 2.111], [2.434, 7.206, 0.306], [8.652, 6.775, 7.028], [7.351, 3.314, 7.908]], "N": [[0.488, 8.87, 2.554], [1.905, 3.47, 5.196], [8.316, 10.203, 3.291], [5.806, 1.03, 4.131], [4.219, 4.761, 0.25], [10.289, 0.778, 1.605], [6.542, 6.102, 2.825], [5.987, 3.869, 4.224], [5.973, 8.68, 3.564], [3.709, 5.807, 5.82]], "Si": [[0.034, 3.653, 5.252], [10.321, 0.576, 5.869], [9.784, 4.212, 2.311], [3.402, 8.502, 1.356], [2.405, 9.176, 6.683], [4.505, 8.175, 4.408], [2.993, 1.285, 1.933], [9.006, 0.237, 8.397], [8.402, 5.868, 3.616], [1.196, 7.47, 9.246], [2.232, 6.454, 2.824], [9.074, 8.669, 2.823], [5.204, 2.018, 0.143], [3.556, 3.897, 1.712], [5.658, 9.411, 7.055], [0.815, 9.749, 1.076], [0.184, 7.398, 5.178], [6.136, 5.663, 7.527], [7.253, 4.69, 5.229], [9.884, 2.154, 0.715], [4.402, 3.703, 9.135], [6.859, 10.013, 4.215], [1.763, 9.369, 3.741], [6.966, 1.61, 7.206], [9.304, 1.238, 3.006], [2.636, 2.764, 6.67], [5.936, 9.038, 9.864], [7.668, 7.698, 5.738], [1.233, 4.717, 0.032], [8.059, 3.245, 9.589], [4.294, 6.467, 10.23], [4.231, 0.774, 4.917], [3.26, 10.274, 9.304], [6.362, 7.643, 2.18], [2.631, 5.026, 4.724], [8.798, 5.564, 9.589], [0.391, 2.77, 8.253], [1.641, 2.258, 3.799], [5.903, 2.46, 3.14], [3.258, 6.03, 7.477], [5.272, 5.371, 3.651]]}}, "run_times": ["melt and quenches on learned NEPs in LAMMPS, and an anneal on PET-MAD-S 1.6, 6 runs (97 to 103 atoms): 2,585 to 5,963 s each on 4 vCPUs (AMD EPYC, Intel Xeon).", "r²SCAN+rVV10 relaxation in VASP, 6 runs (97 to 103 atoms): 275 to 512 s each on 16 vCPUs (AMD EPYC).", "r²SCAN response to a field in VASP, with no result, 2 runs: 47 to 49 s each on 16 vCPUs (AMD EPYC).", "r²SCAN+rVV10 elastic constants in VASP, 6 runs (97 to 103 atoms): 578 to 1,117 s each on 16 vCPUs (AMD EPYC).", "HSE06 levels in VASP, 4 runs (97 to 103 atoms): 46 to 125 s each on 16 vCPUs (AMD EPYC, Intel Xeon).", "r²SCAN optical spectrum in VASP, 4 runs (97 to 103 atoms): 262 to 653 s each on 16 vCPUs (AMD EPYC, Intel Xeon).", "r²SCAN response to a field in VASP, 2 runs (97 to 103 atoms): 964 to 1,811 s each on 16 vCPUs (AMD EPYC).", "r²SCAN+rVV10 force constants in VASP, with no result: 394 s on 16 vCPUs (AMD EPYC).", "r²SCAN+rVV10 force constants in VASP (103 atoms): 861 s on 16 vCPUs (Intel Xeon)."]}